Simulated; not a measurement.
{"fragment": "CO", "formula": "CO", "covered_by": "O*, 9 in the cell, or 8.1 a nm²", "face": "CoSi₂(111)", "about": "Part of a network of reactions for the thermal atomic layer deposition of CoSi2 on itself. The slab was cut from the crystal at rev-vdW-DF2's lattice (a = 5.349 Å), and is 10.7 Å thick, with its lowest 50% of atoms held and Si outermost. In rev-vdW-DF2 it had the lowest surface energy of 18 endings of 9 low-index faces that aren't polar, each in its smallest cell, at chemical potentials midway between those of the film's equilibria with its two neighbouring solids. In rev-vdW-DF2's tests of this slab with Cl, CO and an adatom, a finer k-mesh than the energies' moved an energy of adsorption by up to 0.02 eV (1.6%), a wider cell (where the site was the same) by 0.01 eV (1.2%), and more held layers by 0.09 eV (7.5%), where the percentages are of those energies' mean size.", "method": "Plane-wave PAW DFT in our DFT code. rev-vdW-DF2 made the structures and vibrations, from starts that learned potentials proposed, and r²SCAN+rVV10, optB88-vdW and RPBE are single points on those structures. optB88-vdW is close kin to rev-vdW-DF2, so their agreement shows little. RPBE has no dispersion, so it binds large fragments too weakly, to the slab and to each other. A star marks what is adsorbed. Energies are electronic, with no zero-point energy unless they say so. PET-MAD ran with D3 dispersion. The slab is Co36Si72, with its lowest 54 atoms held, in a cell of 1.12 nm² by 27.5 Å, with a dipole correction. Its k-mesh is 2×2 shifted for structures and 3×3 shifted for energies, which are extrapolated from a Gaussian smearing of 0.2 eV. Each energy had a search for lower electronic states. rev-vdW-DF2's also tested for a magnet, and the other methods have spin only where it found one. In a bond or a structure the slab's atoms are marked (s) and the layer's (l), and z is from the slab's highest atom under the layer alone. Atoms count as bonded within 1.22 times the sum of their covalent radii plus 0.1 Å, and hollows of different stacking aren't told apart. Wavenumbers are with the slab held still, so by the reduced mass the stretch of a bond to one of its atoms is too low, by up to about half where that atom is much the lighter. The layer is held still too, so the stretch of a heavy atom's bond to one of its light atoms can be several times too low. The layer's copies are spectators, and whatever the equation names is added to them. Every structure has that same count, which stay whole on the slab but are arranged anew, and its energy is taken against the layer alone, as its own search arranged it, which needn't be the lowest way. What is added can squeeze the spectators into the rest of a small cell, which can cost more than on a wide face at this coverage. Only a metal atom that is added, bare or in a complex, may bond to spectators, and not if one of its ligands is their like. Any other bond to one counts as another species, and so as another step. Whether such a layer would form, or last at a process's temperature, isn't tested here.", "the_layer_alone_in_rev-vdW-DF2": {"copies_by_their_bonds": {"O to 1 Co and 1 Si": 4, "O to 1 Co and 2 Si": 3, "O to 2 Si": 2}, "it_rebuilds_the_face": "It moves atoms of the slab by up to about 1.4 Å."}, "known_errors": ["Against 9 binding energies of H, O and small molecules on Ru, Rh and Ir, derived from measurements, the mean absolute error was 0.33 eV (29% of the mean size) in rev-vdW-DF2, 0.49 (43%) in r²SCAN+rVV10, 0.33 (29%) in optB88-vdW and 0.29 (25%) in RPBE. In rev-vdW-DF2, all of them were too strong. RPBE's error is mostly that of NH₃ and two alkanes, which it binds too weakly or not at all. In rev-vdW-DF2, 7 differences between them of over 0.2 eV (0.61 on average) were 25% off, and 100% had the right sign. So rev-vdW-DF2 missed our pass mark (0.2 eV and 25%, with differences under 50% off and 85% right in sign). Trends between faces are barely tested. No measured case had a halogen, a precursor or a large ligand, or was on Mo or a compound.", "That check is of clean faces. Among spectators only two values were checked, water's binding among O on Ru and CO's barrier to burning among O on Rh (with 0.44 of a layer, against the measured 0.5), and the mean absolute error was 0.18 eV (20% of the mean size) in rev-vdW-DF2, 0.33 (37%) in r²SCAN+rVV10, 0.18 (21%) in optB88-vdW and 0.27 (30%) in RPBE. These are too few for a pass.", "A lower arrangement may exist. A fragment that is no step's reactant has seldom had such a start.", "Of 161 random states and tops on covered faces, a search twice as long from another seed found one lower by over 0.1 eV for 29 (18%), by 1.12 eV at most, and only a higher one for 25. It found one for 1 of the 2 that had none.", "In 14 random cases with no spin in the narrower cells, VASP's r²SCAN+rVV10 gave the saddles' heights over their two ends within 0.008 eV of this program's on average (1.0% of their mean size), and 0.04 eV at worst."], "search": "The learned potential PET-MAD relaxed 56 starts, and then 32 changes to the lowest. Some were set aside, as one of the slab's atoms left its site (12 starts); it bonded to a spectator (3 starts). Another learned potential relaxed the lowest again. DFT relaxed 3 of the proposed structures.", "reaction": "CO(g) → CO*", "its_energy_eV": {"covered": {"r²SCAN+rVV10": -1.45, "optB88-vdW": -1.13, "RPBE": -0.83, "signs": "agree"}, "clean": {"rev-vdW-DF2": -1.53, "r²SCAN+rVV10": -1.75, "optB88-vdW": -1.45, "RPBE": -1.16}}, "rise_from_the_clean_face_eV": {"optB88-vdW": 0.31, "RPBE": 0.33, "signs": "agree"}, "in_rev-vdW-DF2": {"bonded": "C to 1 Co", "bonded_on_the_clean_face": "C to 1 Co", "bonds_to_the_slab_Å": {"C1–Co(s)": [1.75]}, "own_bonds_Å": {"C1–O2": 1.16}, "bader_charge_e": -0.26, "bader_charges_e": {"C1": 0.81, "O2": -1.08}, "work_function_eV": {"the_layer_alone": 5.63, "with_it": 5.74}, "wavenumbers_cm-1": "73 78 430 441 447 1969", "to_the_nearest_spectators_Å": ["C1–O(l) 3.30", "C1–O(l) 3.45", "C1–O(l) 3.53"], "structure_Å": "C1 0.00 0.00 0.81; O2 -0.02 -0.09 1.97; Co(s) 0.01 0.18 -0.93; O(l) 1.90 2.67 0.44; O(l) -0.81 3.32 0.35; O(l) -3.41 -0.71 0.26"}, "notes_on_the_results": {"doubts": ["CO*, with the layer, moves an atom of the slab by about 1.5 Å, so it doesn't simply lie on the face as that was cut."]}, "run_times": ["a search for a fragment's layers with the learned potential PET-MAD (126 atoms): 4,763 s on 16 vCPUs (AMD EPYC).", "anneals by molecular dynamics, and relaxations with a learned potential, and not DFT (117 atoms): 65 s on one shared H100.", "relaxations with a learned potential, and not DFT, 2 runs (117 to 119 atoms): 1 to 2 s each on one shared H100.", "rev-vdW-DF2 relaxation of a slab in our DFT code, 8 runs (117 to 119 atoms): 71 to 923 s each on 16 vCPUs (AMD EPYC, Intel Xeon).", "rev-vdW-DF2 single point on a slab in our DFT code, with a search for lower electronic states, 6 runs (117 to 119 atoms): 37 to 468 s each on 16 vCPUs (AMD EPYC, Intel Xeon).", "a search for a fragment's poses with the learned potential PET-MAD (110 atoms): 304 s on 16 vCPUs (AMD EPYC).", "a search for a fragment's poses among spectators with the learned potential PET-MAD (119 atoms): 525 s on 16 vCPUs (Intel Xeon).", "r²SCAN+rVV10 single point on a slab in our DFT code, with a search for lower electronic states, 3 runs (117 to 119 atoms): 215 to 357 s each on 16 vCPUs (AMD EPYC, Intel Xeon).", "optB88-vdW single point on a slab in our DFT code, with a search for lower electronic states, 3 runs (117 to 119 atoms): 59 to 158 s each on 16 vCPUs (AMD EPYC, Intel Xeon).", "RPBE single point on a slab in our DFT code, with a search for lower electronic states, 3 runs (117 to 119 atoms): 41 to 67 s each on 16 vCPUs (AMD EPYC).", "rev-vdW-DF2 force constants of an adsorbate by finite differences in our DFT code (119 atoms): 271 s on 16 vCPUs (Intel Xeon)."]}